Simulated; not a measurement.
{"formula": "Mn2Pt3Ga", "space_group": "C2/m", "property": "relaxed structure and formation energy", "method": {"name": "r²SCAN", "program": "our DFT code", "known_error": "On magnetic metals in our tests, it missed measured formation enthalpies by 0.08 eV per atom and volumes by 2% on average. Its competing phases and elements may have used any of our builds. Put on one zero, their energies agreed within 0.13 meV per atom in nine of ten, but about one magnetic run in fifty ended in another state."}, "notes": ["A learned potential took the relaxation's first steps, and DFT finished it. No distortion of lower symmetry was looked for, except any that an order of spins or orbitals brings, so the crystal may be unstable against one.", "The values with spin–orbit coupling rest on a further run, with no atom moved and the spins started along c. All the others leave it out. In our tests on six compounds, our DFT code and VASP differed by 0.01 eV per atom on average in the coupling's effect on the formation energy.", "The hull is built from a list of measured and predicted phases of these elements, in the same method. Most of those were relaxed by a learned potential and then loosely by DFT, which in a few left the potential's cell as it was.", "In our tests the cohesive energies of 22 transition metals missed by 0.4 eV per atom on average, and a compound carries its elements' errors in proportion.", "The states at the Fermi level are averaged over about 0.1 eV.", "A label such as Mn1 counts that element's sites, in the structure's order.", "The formation energy is relative to antiferromagnetic δ-Mn (lower in r²SCAN than its usual form), fcc Pt and α-Ga.", "Our list of phases has no other structure of this formula, so none was compared.", "r²SCAN can give a metal moments that are too large, or that the real one lacks, and can choose the wrong order.", "r²SCAN's large moments on Mn made several metals' volumes over 5% too large in our tests."], "caution": "Some of these results are doubtful; see the notes after them.", "structure": {"cell": {"a": 8.305, "b": 4.017, "c": 10.829, "beta": 77.35}, "sites": [["Mn", "2a", 0, 0, 0], ["Mn", "2c", 0, 0, 0.5], ["Mn", "4i", 0.3394, 0, 0.1622], ["Pt", "4i", 0.0043, 0, 0.2523], ["Pt", "4i", 0.3309, 0, 0.9142], ["Pt", "4i", 0.3322, 0, 0.4156], ["Ga", "4i", 0.3301, 0, 0.6673]], "relaxed_in": "r²SCAN", "before_relaxation": {"source": "a calculated one from the Alexandria database", "space_group": "C2/m", "cell": {"a": 7.356, "b": 4.574, "c": 10.815, "beta": 96.47}, "sites": [["Mn", "2a", 0, 0, 0], ["Mn", "2c", 0, 0, 0.5], ["Mn", "4i", 0.336, 0, 0.1662], ["Pt", "4i", 0.0013, 0, 0.2511], ["Pt", "4i", 0.3316, 0, 0.9168], ["Pt", "4i", 0.3331, 0, 0.4182], ["Ga", "4i", 0.333, 0, 0.6677]]}}, "values": {"formation_energy_eV_per_atom": -0.72, "energy_above_hull_meV_per_atom": 23, "cohesive_energy_eV_per_atom": 5.11, "band_gap_eV": 0.0, "states_at_fermi_level_per_eV_per_atom": 0.24, "unenhanced_sommerfeld_coefficient_mJ_per_K2_per_mol_of_atoms": 0.58, "density_g_per_cm3": 14.41, "volume_Å3_per_atom": 14.68, "magnetic_order": "ferrimagnetic", "kind_of_order_is_decided_in_this_method": true, "net_moment_μB_per_formula_unit": 4.35, "formation_energy_with_spin_orbit_eV_per_atom": -0.693, "band_gap_with_spin_orbit_eV": 0.0, "states_at_fermi_level_with_spin_orbit_per_eV_per_atom": 0.25, "dimensions_of_bonding": 3, "is_polar": false, "nearest_neighbours_Å": {"Mn–Pt": 2.67, "Pt–Ga": 2.67}, "neighbours": {"Mn1": "8 Pt (2 at 2.70, 4 at 2.73 and 2 at 2.74 Å) and 4 Mn at 2.81 Å [cuboctahedron]", "Mn2": "8 Pt (2 at 2.67 and 6 at 2.71 Å) and 4 Ga at 2.86 Å [cuboctahedron]", "Mn3": "8 Pt at 2.68 to 2.74 Å, 2 Mn at 2.81 Å and 2 Ga at 2.88 Å [cuboctahedron]", "Pt1": "5 Mn (1 at 2.67, 2 at 2.73 and 2 at 2.74 Å), 3 Ga (2 at 2.68 and 1 at 2.72 Å) and 4 Pt (2 at 2.84 and 2 at 2.85 Å) [cuboctahedron]", "Pt2": "1 Ga at 2.67 Å, 7 Mn at 2.68 to 2.73 Å and 4 Pt (2 at 2.84 and 2 at 2.86 Å) [cuboctahedron]", "Pt3": "4 Ga (2 at 2.68, 1 at 2.72 and 1 at 2.75 Å), 4 Mn (3 at 2.71 and 1 at 2.73 Å) and 4 Pt at 2.85 Å [cuboctahedron]", "Ga": "8 Pt at 2.67 to 2.75 Å and 4 Mn (2 at 2.86 and 2 at 2.88 Å) [cuboctahedron]"}, "lowest_mixture_of_other_formulas": [{"formula": "MnPt", "space_group": "P4/mmm", "share_of_atoms": 0.667, "formation_energy_eV_per_atom": -0.76, "structure_is_from": "the Materials Project"}, {"formula": "PtGa", "space_group": "P6_3/mmc", "share_of_atoms": 0.333, "formation_energy_eV_per_atom": -0.708, "structure_is_from": "Alexandria"}], "energy_above_that_mixture_meV_per_atom": 23}, "notes_on_the_results": {"notes": ["The crystal's relaxation moved far from the starting structure.", "Against the structure on which the magnetic orders were first compared, the lowest one's relaxation strains the crystal by up to 12.1% and shifts atoms by up to 0.07 Å."]}, "run_times": {"relaxation_and_ground_state": ["The learned potential PET-OMat, first guess at the structure, which DFT may not use (12 atoms): 9 s on 4 vCPUs (AMD EPYC).", "Our DFT code, r²SCAN single point (12 atoms, 64 k-points, spin-polarised): 19 s on 4 vCPUs (Intel Xeon).", "Our DFT code, r²SCAN single point, 24 runs (spin-polarised): from 12 s (12 atoms, 192 k-points, light settings) to 2.7 min (24 atoms, 264 k-points) on 16 vCPUs, summing to 17 min.", "Our DFT code, r²SCAN relaxation, 9 runs (spin-polarised): from 66 s (12 atoms, 225 k-points, 5 steps) to 4.5 min (24 atoms, 120 k-points, 6 steps) on 16 vCPUs (Intel Xeon), summing to 17 min.", "Our DFT code, r²SCAN single point with band energies (12 atoms, 528 k-points, bands at 478 k-points, spin-polarised): 2.4 min on 16 vCPUs (Intel Xeon).", "Our DFT code, r²SCAN single point with density of states (12 atoms, 128 k-points, 1,024-point k-mesh for the density of states, spin-polarised): 39 s on 16 vCPUs (Intel Xeon).", "Our DFT code, r²SCAN+SOC single point with density of states (12 atoms, 128 k-points, 1,024-point k-mesh for the density of states): 6.5 min on 16 vCPUs (Intel Xeon).", "Together these used 12 vCPU-hours."]}}